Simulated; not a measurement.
{"formula": "Sb2Te", "space_group": "P-3m1", "property": "dilute substitutional solute", "of": {"solute": "Bi"}, "method": {"name": "r²SCAN+rVV10 supercell, relaxed in a fixed cell and corrected for its strain", "program": "dft", "known_error": "In pure non-magnetic metals, plain r²SCAN missed 22 measured heats of solution by 0.13 eV on average and up to 0.5, 32 changes of volume by 0.6 Å³ and up to 3.8, with transition metals' the worst, and 18 bindings with a vacancy by 0.07 eV and up to 0.2, and all three heats at saturation were 0.3 to 0.7 eV too high; no compound was checked."}, "notes": ["One atom of Bi took the place of one of Sb or Te in a supercell of 63 atoms that repeats every 11.4 Å, and the atoms were relaxed in the fixed cell. Each of five unlike sites was calculated.", "An element's sites are numbered in the order in which the structure lists them.", "The values leave out spin–orbit coupling."], "caution": "Some of these results are doubtful; see the notes after them.", "values": {"replaces": "Sb", "site": ["Sb", "2d", "1/3", "2/3", 0.11], "heat_of_solution_from_its_element_eV": -0.3, "chemical_potential_of_the_replaced_atom_for_that_heat_from_its_element_eV": 0.0, "heat_of_solution_at_saturation_eV": 0.07, "change_of_volume_Å3_per_solute_atom": 3.9}, "structure": {"cell": {"a": 4.31, "c": 17.787}, "sites": [["Sb", "2c", 0, 0, 0.3489], ["Sb", "2d", "1/3", "2/3", 0.11], ["Sb", "2d", "1/3", "2/3", 0.4343], ["Te", "1a", 0, 0, 0], ["Te", "2d", "1/3", "2/3", 0.7948]], "relaxed_in": "r²SCAN+rVV10", "starting_structure": "a calculated one from the Materials Project"}, "ground_state": {"method": "r²SCAN+rVV10", "program": "dft", "energy_above_hull_meV_per_atom": 6, "magnetic_order": "none"}, "notes_on_the_results": {"notes": ["Its heat of solution on Sb2 is −0.30 eV, counted from rhombohedral Bi (space group R-3m), so dissolving it gives off heat. That is for the growth of the host that favours the solute most, with a chemical potential, counted from the element at 0 K, of 0.00 eV for Sb, in equilibrium with elemental Sb. The heat would be −0.09 eV on Te2, −0.06 eV on Sb1, 0.03 eV on Sb3 and 0.35 eV on Te1, in the growth that favours each. At saturation the heat on Sb2 is 0.07 eV, with chemical potentials, counted from the elements at 0 K, of −0.37 eV for Bi and 0.00 eV for Sb, in equilibrium with elemental Sb, solid Sb₈Te₉ and solid BiSb₃Te₆ from the Materials Project. The higher the heat at saturation, the less dissolves.", "With the Bi on Sb2, relaxing moves the nearest atoms: 6 Te by 0.04 Å outwards on average. The Bi stays on the site, and as nearest neighbours has 6 Te at 3.07 to 3.19 Å. By the cell's stress and the host's bulk modulus, each atom of Bi would swell the crystal by 3.9 Å³, or 12% of a mean atom's volume. The solute is set against the supercell relaxed without it, which lies 0.02 eV above the undistorted crystal. This state has no moments, and no run started with one on the solute.", "On Te2 the Bi would change the volume by −1.6 Å³, and has 6 Sb at 3.01 to 3.45 Å. On Sb1 it would change the volume by +3.8 Å³, and has 3 Sb at 2.99 Å and 3 Te at 3.56 Å. On Sb3 it would change the volume by +4.8 Å³, and has 6 Sb at 2.98 to 3.44 Å. On Te1 it would change the volume by −2.9 Å³, and has 6 Sb at 3.11 Å.", "No site between the atoms was calculated. Each cell was relaxed again after the Bi had been pushed 0.3 Å off its place, so that no symmetry could hold it. That gained no more than 0.02 eV. A lower form may still have been missed. Zero-point motion and the entropy of vibrations are left out.", "Only the neutral solute was calculated. The host's bands only touch or overlap slightly, so the real crystal may have a gap, and a charged solute may then cost less.", "The remaining notes are on the crystal's structure and ground state.", "The ground state's bands, in r²SCAN+rVV10, touch or overlap only slightly, and that functional can close a real gap."]}, "run_times": {"this_property": ["Choice of a supercell: 4 s on 16 vCPUs (Intel Xeon).", "r²SCAN+rVV10 single point, 3 runs (9 atoms, 168 k-points): 12 to 13 s each on 4 vCPUs (AMD EPYC), summing to 38 s.", "r²SCAN+rVV10 single point, 15 runs (63 atoms): from 44 s to 90 s (both of those: 9 k-points, spin-polarised) on 16 vCPUs (AMD EPYC), summing to 16 min.", "r²SCAN+rVV10 relaxation in a fixed cell, 15 runs (63 atoms, 9 k-points): from 33 s (6 steps) to 2.3 min (7 steps) on 16 vCPUs (AMD EPYC), summing to 18 min.", "Together these used 9.0 vCPU-hours.", "Its runs, timed or not, include those on the perfect crystal, but not any shared ones behind its elements' energies and its competing phases."]}}